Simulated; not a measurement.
{"formula": "Cs2RbGe2Br7", "space_group": "C2/m", "property": "point defect", "of": {"defect": "Ba on Rb's site"}, "method": {"name": "r²SCAN+rVV10 supercell at one k-point, searched from several starting structures in PBEsol, corrected for its size, and set against HSE06's band edges", "program": "VASP 6.6.1, with our DFT code for the band edges and the permittivity, and pydefect 0.10.1 for the correction"}, "notes": ["Charges from +1 to −1 were calculated, in a supercell of 48 atoms whose images lie 11.0 Å apart. There, at one mean-value k-point, away from Γ, VASP relaxed eleven defect structures with PBEsol, and then, with r²SCAN+rVV10, the best at each charge that the defect held. A relaxation stops, often at its first step in the second functional, once it is predicted to gain under 4 meV more in the first or 8 meV in the second, and that gain is counted. One that runs out of steps may have up to 50 meV left. The size correction (after Kumagai and Oba) uses a static permittivity of 19 to 29 by axis.", "Only the nearest neighbours are listed, so longer bonds may be left out.", "The remaining notes are on the crystal's structure and ground state.", "The gap of a halide in r²SCAN+rVV10 is typically 25 to 35% too narrow, by our tests."], "caution": "Some of these results are doubtful; see the notes after them.", "structure": {"cell": {"a": 7.816, "b": 7.761, "c": 14.751, "beta": 104.49}, "sites": [["Cs", "4i", 0.179, 0, 0.3608], ["Rb", "2a", 0, 0, 0], ["Ge", "4i", 0.388, 0, 0.8049], ["Br", "2b", 0, 0.5, 0], ["Br", "4i", 0.3012, 0, 0.611], ["Br", "8j", 0.1673, 0.2425, 0.8144]], "relaxed_in": "r²SCAN+rVV10", "starting_structure": "a calculated one from the Alexandria database"}, "values": {"host_band_gap_eV": 1.77, "stable_charges": [1, 0], "transition_levels": [{"charges": "+1/0", "above_valence_band_eV": 1.76, "below_conduction_band_eV": 0.01, "kind": "shallow donor"}], "formation_energy_with_fermi_level_at_valence_band_top_eV": {"+1": 0.51, "0": 2.27}, "formation_energy_with_fermi_level_in_mid_gap_eV": 1.39, "growth_for_these_energies": {"chemical_potentials_from_elements_at_0_K_eV": {"Ba": -5.61, "Rb": -2.93}, "in_equilibrium_with": ["the phases into which the crystal would decompose, in its place", "elemental Ge", "solid RbBr from the Materials Project", "solid CsGeBr₃ from the Materials Project", "solid CsBr from the Materials Project", "solid CsBa₂Br₅ from the Materials Project"]}}, "ground_state": {"method": "r²SCAN+rVV10", "program": "our DFT code", "energy_above_hull_meV_per_atom": 22, "magnetic_order": "none"}, "notes_on_the_results": {"notes": ["Aligned by the mean electrostatic potential, HSE06's valence-band top lies 0.18 eV below r²SCAN+rVV10's, and its conduction-band bottom 0.19 eV above r²SCAN+rVV10's, whose gap is 1.40 eV with the supercell's settings. Unless it is said below, a deep level stays put while those edges move, so its depth changes by that edge's shift.", "The level (+1/0) is shallow: no deeper state of its electron was found by a search that began in PBEsol, and a hydrogen-like model with a calculated band mass of 0.25 free-electron masses binds it by under 0.01 eV.", "At a charge of +1, it has 12 Br at 3.47 to 4.00 Å, where Rb had 12 Br at 3.81 to 3.91 Å.", "By these energies the crystal can't form from Br₂ at 1000 K and 1 bar (−1.08 eV for Br), so, of the growths that its competing phases allow, the one that needs the least of that gas is taken, whether or not it is the best. These energies put the crystal 23 meV per atom above its competing phases of other formulas, which is within the functional's error, so it is taken as level with them, which narrows the chemical potentials' range or fixes them.", "At a charge of −1 the extra electrons spread widely from each of the search's usual starting structures that settled in PBEsol, whose conduction band lies too low. So four distorted starting structures were relaxed again at a k-point where that band lies 0.74 eV higher. None gave a settled structure with those electrons localised in the gap. A DX centre isn't ruled out."], "on_the_method": {"known_error": "Twenty donors' levels were 0.15 eV from measured ones on average, but the seven deeper than 0.1 eV were 0.4 off and the worst 1.4; formation energies were 0.5 eV off for Schottky and Frenkel pairs, nearly all in halides, and a like calculation of neutral oxygen vacancies was 0.8 eV off."}}, "run_times": {"this_property": ["Our DFT code, r²SCAN single point, 2 runs (12 atoms): 13 s (24 k-points) and 27 s (96 k-points) on 4 vCPUs (Intel Xeon).", "Our DFT code, r²SCAN single point with band energies (12 atoms, 24 k-points, bands at 78 k-points): 15 s on 16 vCPUs (Intel Xeon).", "Our DFT code, r²SCAN single point with band energies, 3 runs (12 atoms): from 19 s (48 k-points, bands at 4 k-points) to 24 s (24 k-points, bands at 30 k-points) on 4 vCPUs (Intel Xeon), summing to 66 s.", "Our DFT code, HSE06 single point (12 atoms, 48 k-points): 2.2 min on 32 vCPUs (Intel Xeon).", "Our DFT code, r²SCAN DFPT Γ-point phonons, permittivity and Born charges with their ground state (12 atoms, 72 k-points, 432-point k-mesh for the density and further k-points of its own for the field's response): 6.2 min on 16 vCPUs (Intel Xeon).", "Our DFT code, r²SCAN DFPT Γ-point phonons with their ground state (12 atoms, 243 k-points): 2.9 min on 16 vCPUs (Intel Xeon).", "pydefect, finite-size charge corrections, 10 runs: 2 s each on 4 vCPUs (AMD EPYC), summing to 20 s.", "Its runs, timed or not, include those on the perfect crystal, and any on an element, but not those behind its hull of competing phases."]}}